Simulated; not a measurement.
{"film": "Ni", "face": "Ni(111)", "precursor": "Ni(CH2CHCH2)Cp", "co_reactants": ["H2"], "abbreviations": {"CpH": "cyclopentadiene, C5H6", "Cp": "cyclopentadienyl, C5H5"}, "about": "A calculated cycle of thermal atomic layer deposition (ALD), in growth on one face of the film itself, so it says nothing of nucleation on another material. Its values are calculated, and use a measurement only where they say so. The precursor and the process may never have been tried, and volatility wasn't calculated. * marks an adsorbed species, (g) a gas and (s) a solid. Formulas show which atoms are joined, and no multiple bonds.", "caveat": "In rev-vdW-DF2's tests of this slab with Cl, CO and an adatom, a finer k-mesh than the energies' moved an energy of adsorption by up to 0.01 eV (0.8%), a wider cell (where the site was the same) by 0.007 eV (0.4%), and more held layers by 0.01 eV (0.6%), where the percentages are of those energies' mean size. r²SCAN+rVV10 makes the clean slab a stronger magnet than rev-vdW-DF2 does (0.81 μB an atom against 0.65), and can stand apart on it: counted from CH₄ and H₂, it puts a C atom 0.48 eV higher, against at most 0.13 on the pure metals without spin.", "series": ["Thermal ALD on Ni(111) with H2, in which the metal's precursor changes", "Thermal ALD on Ni(111) from Ni(CH2CHCH2)Cp, in which the co-reactant changes", "Thermal ALD from Ni(CH2CHCH2)Cp and H2, in which the film or its face changes"], "conditions": "Ni(CH2CHCH2)Cp at 10 Pa for 2 s, then H2 at 100 Pa for 10 s, each followed by 5 s in vacuum.", "method": {"slab": "The slab was cut from the crystal at rev-vdW-DF2's lattice (a = 3.497 Å), and is 6.1 Å thick, with its lowest 50% of atoms held. It's a magnet in rev-vdW-DF2, with up to 0.7 μB on an atom, and the learned potentials that proposed its structures take no spin.", "dft": "Plane-wave PAW DFT in our DFT code. Each adsorbed fragment and each step was calculated alone on a slab about 11 to 14 Å wide. Learned potentials proposed poses and paths, and rev-vdW-DF2 gave the structures and the adsorbates' harmonic vibrations. r²SCAN+rVV10, optB88-vdW and RPBE are single points on those. optB88-vdW is close kin to rev-vdW-DF2, so their agreement shows little. RPBE has no dispersion, and can leave a molecule unbound on those structures, which acts as a false barrier to its landing, so its kinetics means little for bulky precursors.", "network": "The steps were listed by rule: the loss of each ligand, the scissions of small fragments, chosen transfers of H and of ligands, and the ways to volatile products. A step outside that list may be faster. A metal complex or silane that any of our cycles doses is taken only in the pose in which it lands, even where a step makes it on the face. Some have a form that is lower by 0.2 to about 2 eV, so such a step can be far too slow. A larger ligand breaks down only by the one or two routes that a rough search with the learned potential PET-MAD found easiest, and takes H in one order. That choice matters: for one Ru precursor, adding other cycles' carbon fragments cut the growth 7 to 600 times, and the precursor's own deposition thousands of times.", "rates": "Harmonic transition-state theory, on the adsorbates' own modes less a saddle's lowest, with those under 50 cm⁻¹ raised to that, and ideal gases with their full entropy. There's no tunnelling, and equivalent paths count once. Diffusion and a molecule's landing in its adsorbed state are assumed to have no barrier. An atom joins or leaves a solid, with no barrier, as a bare adatom. On a flat face a lone one usually lies well above the solid, so the last ligand may leave more easily at a real step or island. A metal atom can also do so with one of the face's O, as at a kink, and in a further run with one halogen. Either can give etching, which may or may not be real. Where DFT's layers of a compound film's own elements, or of Al or Zn, gather into islands, atoms also pass straight between those and the solids, which can speed etching as well as growth, though a step's values are a lone adatom's. Other atoms first have to leave theirs.", "simulation": "Our own mean-field rate equations, with 15 sites a nm² and nothing fitted to measurements, ran from the clean face for up to 100 cycles. Residues can go on building up for thousands, so even a growth that isn't marked as still changing may later fall, or stop. By-products never return, one with a metal, Si or B but no C or H leaves no faster than its vapour pressure in that functional allows (where it isn't also a reactant, and the calculated solids and 100 Pa of O2 can make it up; RPBE's is often many powers of ten above the others', and can give false etching), and the face keeps its structure. In a cycle, residues stay on top and block the face, and a solid that their chemical potentials favour is only noted. The precursor was also run by itself, on the steps that all its cycles on this face share, and once more with its metal's carbides, nitrides, oxides and phosphides free to grow and one atomic layer of the film within reach. Any carbon of its own can also become graphite, with no barrier, in a third such run, and in no other. In those three its own O, and its N except on a nitride, are crowded as its other fragments are. No other solid has a surface of its own, so the model can miss the growth of an oxide that ends a real window. The cycles ended sooner only where they repeated exactly, or were very slow to integrate. Any others are marked as still changing if their deposit varied by over 5% plus 0.005 atoms a nm² in the last 30, unless they swing. A swing's mean can depend on the time steps. Bare foreign adatoms that are under 1e-20 a site name no solid, unless the face also holds islands of them, or bare carbon chains.", "crowding": "A fragment's binding weakens as in DFT's layers of it, or of one with the same two or more atoms other than H, and steeply beyond the densest, which a small cell can make too sharp for a large ligand. Any other, and NH3, is raised by the layer's spreading pressure times its van der Waals footprint, and if it's volatile by at most its binding. Any attraction in DFT's layers is left out, unless single atoms gather into islands. A gas with a calculated vapour pressure counts as volatile above 1e-4 Pa, a sharp switch that can itself start or stop the growth. Only this cycle's own layers lend their curves, so another cycle on this face may crowd the same fragment differently. A molecule that may lie on top of the layer takes almost no room, so one that evaporates slowly can pile up past a layer. A metal complex's saddle is raised as its reactants are, and any other by the mean of its two sides. There are no hydrogen bonds between unlike species, so NH3 and H2O are hindered too much. In 5678 of our rev-vdW-DF2 calculations of a fragment or a saddle in a layer of another, made after this rule was chosen, the mean rise was 0.52 eV, and 0.80 eV by this rule, whose mean error was 0.50 eV (77% of the rises' mean size). 40% of those layers were of O, CO, Cl or F, and 75% on pure metals. A full layer can jam, since a step's products need their whole size in it, which can give a false lack of growth. Growth can be very sensitive to those sizes: making one residue 7% smaller cut one cycle's a hundredfold, and giving fragments that differ only in H their own sizes, in place of one, moved some onsets by over 200 K, in several functionals alike. The model also assumes that H crowds only H, that bare metal atoms crowd only each other, that a co-reactant's own O, N, halogen, Si, B, Al or Zn species crowd only each other (but for O beside a halide or oxide precursor), and that all the rest crowd each other. In DFT's layers those groups do crowd each other. The assumption stands in for a real layer's defects and for reactions on top of it, so the groups' amounts can add up to more than a real face holds. One further run has a single group. Where a layer was calculated in two cells, and its lone fragment binds more strongly in the wider one than in the narrower, that gain is left out, as is any smaller repulsion."}, "checks_against_measurements": ["This model missed our pass mark against published processes (70% of each outcome right, and temperatures within 50 K, better than guessing their median and 75% in order). So did an earlier version, whose cases guided its changes. It ran at its own doses, on flat faces, and is fitted to no case, but wasn't built blind to any. Growth counted, self-limited or not, at any temperature that the paper tried, unless one foreign solid stayed favoured. The figures are rev-vdW-DF2's. Its new cases are too few for a pass. Of 6 processes that grew the metal, it grew it in 3, but all of those are just old cases with one more dose. In 6 that grew an oxide or a nitride, it grew no metal, but nothing else either. For 7 precursors, its temperatures of decomposition were a mean 219 K from the published ones (42% of the absolute temperature; +162 K with its sign), or 120 K (23%; +40 K) if their carbon can become graphite, against 85 K for guessing their median. Many of the published ones are only upper bounds, and one is disputed. On the old cases, which are no test of the changes, it grew the metal in 19 of the 24 that did (RPBE in 4, and rev-vdW-DF2 in 2 if every adsorbate crowds every other), and wrongly in 3 of the 11 that didn't. It was off by 78 K (16%; +58 K) in 18 lowest reported temperatures of growth, against 47 K for guessing, and by 267 K (50%; +255 K) in 8 of decomposition, or 126 K (24%; +37 K) with graphite, against 86 K. Temperatures outside 50 to 650 °C count as those ends, and without graphite 9 of the 15 precursors didn't decompose below 650 °C. Most of the processes that grew the metal burn the ligands of Ru, Rh or Ir, and none confirms the model's growth from a chloride, or of a silicide or an aluminide.", "The model also missed our pass mark on published processes for Co, Cu, Ni, Pt, W and four nitrides, with no silicide or aluminide among them. They were listed beforehand, but the model was then changed after runs on closely related cycles, and a few weren't calculated. In rev-vdW-DF2 it grew the metal in 13 of 15 that did (7 if every adsorbate crowds every other, and 4 in RPBE), though two of those were only a Cu precursor's own decomposition. The count stayed at 13 until more of nitrogen's steps were added, which made it 14, but that came after these results had been seen, so the gain is no test. It grew the metal in just 2 of 12 more that had been set aside as poorer tests. It grew a conducting nitride in 2 of 10 that did, and only from 450 °C. Of 28 that gave an oxide, another nitride or nothing, it wrongly grew the conductor in 11 (4 with that crowding), and nothing in 14. With O₂ or O₃ as the only co-reactant, all 12 processes of Co, Cu, Ni and W really gave oxides, but it gave the metal in 7. It was off by a mean 122 K (23% of the absolute temperature; +89 K with its sign) in 11 lowest reported temperatures of growth, most of all on the nitrides, against 79 K for guessing their median. In 11 temperatures of decomposition, many only bounds and none on Cu or Ni, it was off by 264 K (51%; +264 K), or 135 K (26%; +84 K) with graphite, against 66 K. Those figures count as 650 °C the 2 that didn't grow below that, and the 7 that didn't decompose (1 with graphite).", "Against the tabulated enthalpies of 26 whole reactions of 12 precursors (halides, carbonyls and RuO₄), for each molecule of precursor, the mean absolute error was 1.57 eV (47% of the mean size) in rev-vdW-DF2, 1.59 (47%) in r²SCAN+rVV10, 1.94 (57%) in optB88-vdW and 1.76 (52%) in RPBE. Every one was too far uphill in every method, so the methods' spread doesn't show this error. VASP repeated three of them in all but RPBE, and was a further 0.05 to 0.36 eV uphill (2% to 13% of the error). In rev-vdW-DF2, 93 differences between them of over 0.3 eV (5.1 on average) were 15% off, and 95% had the right sign. So rev-vdW-DF2 missed our pass mark (0.5 eV and 15%). For 3 that burn two precursors' ligands, the mean absolute error was 5.53 eV (8.9% of the mean size) in rev-vdW-DF2, 4.46 (7.1%) in r²SCAN+rVV10, 5.67 (9.1%) in optB88-vdW and 4.88 (7.8%) in RPBE. So rev-vdW-DF2 missed our pass mark (the same).", "Against 15 barriers of small molecules on Ru, Rh, Ir and NiAl, derived from measurements (three are those of functionals that match molecular beams, one of them RPBE), the mean absolute error was 0.41 eV (46% of the mean size) in rev-vdW-DF2, 0.50 (55%) in r²SCAN+rVV10, 0.35 (39%) in optB88-vdW and 0.16 (18%) in RPBE. On average rev-vdW-DF2 put the 7 from the gas 0.56 eV (77%) too low, the 5 splittings on the surface 0.29 eV (31%) too low and the 3 recombinations 0.28 eV (22%) too high. In rev-vdW-DF2, 29 differences between them of over 0.2 eV (0.87 on average) were 58% off, and 86% had the right sign. So rev-vdW-DF2 missed our pass mark (0.2 eV and 25%, with differences under 50% off and 85% right in sign). RPBE met it. Trends between faces are barely tested. No measured case had a halogen, a precursor or a large ligand, or was on Mo or a silicide.", "Against 9 binding energies of H, O and small molecules on Ru, Rh and Ir, derived from measurements, the mean absolute error was 0.33 eV (29% of the mean size) in rev-vdW-DF2, 0.49 (43%) in r²SCAN+rVV10, 0.33 (29%) in optB88-vdW and 0.29 (25%) in RPBE. In rev-vdW-DF2, all of them were too strong. RPBE's error is mostly that of NH₃ and two alkanes, which it binds too weakly or not at all. In rev-vdW-DF2, 7 differences between them of over 0.2 eV (0.61 on average) were 25% off, and 100% had the right sign. So rev-vdW-DF2 missed our pass mark (0.2 eV and 25%, with differences under 50% off and 85% right in sign). Trends between faces are barely tested. No measured case had a halogen, a precursor or a large ligand, or was on Mo or a compound."], "this_network": {"fragments": 62, "steps": {"with a saddle": 80, "with no saddle on their lowest proposed path": 1, "with an estimated top": 3}, "layers": 9}, "how_steps_are_given": "Each functional's list is the reaction energy and the barrier (electronic, in eV), and log10 of the rate constant per second at 200, 300 and 400 °C. All are for the bare face, and count from reactants that lie apart, so crowding changes them. A rate is the constant times each reactant's coverage, and a landing's is for one site at its dose's pressure. The bonds and the prefactor are rev-vdW-DF2's, and the prefactor goes with the electronic barrier at 300 °C. The lists of fastest steps rank only scissions, chosen transfers and desorption, and not additions or most other reverse steps, which may be faster.", "cycle": {"simulation": "rev-vdW-DF2's at 350 °C", "outcome": "self-limited growth", "its last cycle's balance for each Ni atom, to two figures, without traces but with side reactions, which an endless supply of gas can make huge": "Ni(CH2CHCH2)Cp(g) + 4.7 H2(g) → Ni(s) + 0.21 CpH(g) + 2.4 C2H4(g) + 2.1 CH4(g)", "route": "One closed route along that cycle's net flows, for one unit of Ni. Others run beside it, so its net reaction needn't be the balance.", "net": {"reaction": "Ni(CH2CHCH2)Cp(g) + 3 H2(g) → Ni(s) + 4 C2H4(g)", "electronic energy, and free energy at 200, 300 and 400 °C with each gas at 1 bar, in eV": {"rev-vdW-DF2": [-0.39, -0.5, -0.6, -0.69], "r²SCAN+rVV10": [-0.44, -0.55, -0.65, -0.74], "optB88-vdW": [-0.54, -0.64, -0.75, -0.84], "RPBE": [-0.93, -1.04, -1.14, -1.23]}, "agreement": "The functionals agree on the sign at 300 °C, where they differ by up to 0.54 eV, or 69% of its mean size.", "by_other_methods": {"about": "Enthalpy at 298 K, partly from measurement. The gases and the solid's free atoms are in each method, in Gaussians, with rev-vdW-DF2's vibrations. The atoms condense by their elements' measured enthalpies of sublimation (CRC Handbook, 2000), and a compound forms from its elements in rev-vdW-DF2. It has no spin–orbit coupling, whose lowering of a heavy atom would put deposition further downhill. No rate or simulation uses it. Against the tabulated enthalpies of 12 reductions of gaseous halides and oxides by H₂, the mean absolute error was 0.46 eV (20% of the mean size) in ωB97M-V, 0.55 (23%) in ωB97M(2) and 0.35 (15%) in CCSD(T). So ωB97M-V missed our pass mark (0.5 eV and 15%). On the 26 reactions by which the slabs' methods were checked, the mean absolute error was 0.72 eV (21% of the mean size) in ωB97M-V, 0.85 (25%) in ωB97M(2) and 0.32 (9.4%) in CCSD(T). On the 3 that burn ligands, the mean absolute error was 1.68 eV (2.7% of the mean size) in ωB97M-V, 1.68 (2.7%) in ωB97M(2) and 0.32 (2.1%) in CCSD(T) (on the 1 that gave a value). No scored case had Rh or Ir. The double hybrid ωB97M(2) can break down on Ni and Co complexes: it gives 4.0 eV for Ni(CO)4 → Ni + 4 CO, over twice CCSD(T)'s 1.9. No scored case had Co.", "enthalpy_at_25_°C_eV": {"CCSD(T)": 0.05, "ωB97M-V": -1.0, "ωB97M(2)": 1.05}}}, "doses": [{"dose": "Ni(CH2CHCH2)Cp", "sum": "Ni(CH2CHCH2)Cp(g) → Ni(s) + 2 CCHCHC* + 3 H2(g)", "steps": [{"step": "Ni(CH2CHCH2)Cp(g) → Ni(CH2CHCH2)(Cp)*", "rev-vdW-DF2": [-1.08, 0.0, 3.8, 3.8, 3.7], "r²SCAN+rVV10": [-1.18, 0.0, 3.8, 3.8, 3.7], "optB88-vdW": [-1.03, 0.0, 3.8, 3.8, 3.7], "RPBE": [0.55, 0.55, -6.0, -4.9, -4.1]}, {"step": "Ni(CH2CHCH2)(Cp)* → Ni(cyclo[CCHCHCHCH])(CH2CHCH2)* + H*", "rev-vdW-DF2": [-1.73, 0.55, 8.1, 9.0, 9.6], "r²SCAN+rVV10": [-1.84, 0.5, 8.6, 9.3, 9.9], "optB88-vdW": [-1.71, 0.53, 8.3, 9.1, 9.7], "RPBE": [-1.18, 0.42, 9.5, 10.1, 10.6], "bonds_at_the_saddle": "C–H 1.65 Å", "log10_prefactor": 13.8}, {"step": "Ni(cyclo[CCHCHCHCH])(CH2CHCH2)* → Ni(CH2CHCH2)* + cyclo[CCHCHCHCH]*", "note": "Its lowest proposed path only rose, with no saddle, so the barrier is a lower bound for that path.", "rev-vdW-DF2": [0.91, 0.91, 4.4, 6.0, 7.1], "r²SCAN+rVV10": [1.04, 1.04, 3.0, 5.0, 6.4], "optB88-vdW": [0.88, 0.88, 4.7, 6.4, 7.4], "RPBE": [0.62, 0.69, 6.1, 7.3, 8.2], "log10_prefactor": 14.0}, {"step": "cyclo[CCHCHCHCH]* → CHCHCHCHC*", "rev-vdW-DF2": [-0.25, 0.58, 7.0, 8.0, 8.7], "r²SCAN+rVV10": [-0.37, 0.61, 6.7, 7.7, 8.5], "optB88-vdW": [-0.23, 0.65, 6.2, 7.4, 8.2], "RPBE": [-0.17, 0.7, 5.7, 6.9, 7.8], "bonds_at_the_saddle": "C–C 1.92 Å", "log10_prefactor": 13.1}, {"step": "CHCHCHCHC* → CHCCHCHC* + H*", "rev-vdW-DF2": [-0.28, 0.75, 6.7, 7.9, 8.8], "r²SCAN+rVV10": [-0.09, 0.98, 4.2, 5.9, 7.0], "optB88-vdW": [-0.24, 0.76, 6.6, 7.8, 8.6], "RPBE": [-0.29, 0.72, 7.0, 8.2, 9.0], "bonds_at_the_saddle": "C–H 1.52 Å", "log10_prefactor": 14.5}, {"step": "CHCCHCHC* → CCHCHC* + CH*", "rev-vdW-DF2": [0.39, 1.11, 1.4, 3.4, 4.8], "r²SCAN+rVV10": [0.41, 1.06, 1.9, 3.8, 5.2], "optB88-vdW": [0.43, 1.18, 0.7, 2.8, 4.3], "RPBE": [0.55, 1.32, -0.8, 1.6, 3.3], "bonds_at_the_saddle": "C–C 1.93 Å", "log10_prefactor": 13.2}, {"step": "Ni(CH2CHCH2)* → Ni* + CH2CHCH2*", "rev-vdW-DF2": [0.11, 0.42, 7.8, 8.5, 9.0], "r²SCAN+rVV10": [-0.05, 0.32, 8.9, 9.4, 9.8], "optB88-vdW": [0.26, 0.46, 7.4, 8.1, 8.7], "RPBE": [0.72, 0.9, 2.7, 4.3, 5.4], "bonds_at_the_saddle": "Ni–C 2.65 Å", "log10_prefactor": 12.2}, {"step": "CH2CHCH2* → CH2CHCH* + H*", "rev-vdW-DF2": [0.0, 0.55, 8.3, 9.1, 9.7], "r²SCAN+rVV10": [0.01, 0.59, 7.9, 8.8, 9.4], "optB88-vdW": [0.04, 0.6, 7.8, 8.7, 9.4], "RPBE": [0.07, 0.62, 7.5, 8.5, 9.2], "bonds_at_the_saddle": "C–H 1.75 Å", "log10_prefactor": 14.0}, {"step": "CH2CHCH* → CHCHCH* + H*", "rev-vdW-DF2": [-0.13, 0.45, 9.5, 10.1, 10.6], "r²SCAN+rVV10": [-0.06, 0.5, 8.9, 9.7, 10.3], "optB88-vdW": [-0.11, 0.49, 9.0, 9.8, 10.3], "RPBE": [-0.05, 0.51, 8.8, 9.6, 10.2], "bonds_at_the_saddle": "C–H 1.70 Å", "log10_prefactor": 14.1}, {"step": "CHCHCH* → C2H2* + CH*", "rev-vdW-DF2": [-0.28, 0.75, 5.2, 6.6, 7.6], "r²SCAN+rVV10": [-0.17, 0.81, 4.7, 6.1, 7.1], "optB88-vdW": [-0.23, 0.83, 4.5, 6.0, 7.0], "RPBE": [-0.25, 0.81, 4.7, 6.1, 7.2], "bonds_at_the_saddle": "C–C 1.98 Å", "log10_prefactor": 13.2}, {"step": "2 CH* → C2H2*", "rev-vdW-DF2": [-0.32, 0.75, 5.0, 6.5, 7.4], "r²SCAN+rVV10": [-0.52, 0.66, 6.0, 7.3, 8.1], "optB88-vdW": [-0.28, 0.78, 4.6, 6.1, 7.2], "RPBE": [-0.31, 0.78, 4.7, 6.2, 7.2], "bonds_at_the_saddle": "C–C 1.90 Å", "log10_prefactor": 13.0}, {"step": "C2H2* → CHC* + H*", "times": "2", "rev-vdW-DF2": [0.31, 1.13, 2.9, 4.8, 6.1], "r²SCAN+rVV10": [0.29, 1.13, 2.9, 4.8, 6.2], "optB88-vdW": [0.34, 1.17, 2.4, 4.4, 5.8], "RPBE": [0.39, 1.24, 1.7, 3.9, 5.3], "bonds_at_the_saddle": "C–H 1.77 Å", "log10_prefactor": 14.7}, {"step": "2 CHC* → CCHCHC*", "rev-vdW-DF2": [-0.29, 1.1, 1.1, 3.2, 4.6], "r²SCAN+rVV10": [-0.21, 1.11, 1.0, 3.1, 4.5], "optB88-vdW": [-0.34, 1.11, 1.0, 3.1, 4.6], "RPBE": [-0.37, 1.12, 0.9, 3.0, 4.5], "bonds_at_the_saddle": "C–C 1.98 Å", "log10_prefactor": 12.8}, {"step": "2 H* → H2*, with no saddle by assumption", "times": "3", "note": "Many starts of H2* fell apart as they relaxed on the learned potential PET-MAD, so the simulation lets it split and rejoin with no saddle, beside any path that has one. DFT didn't test that.", "reaction_energy_eV": {"rev-vdW-DF2": 0.82, "r²SCAN+rVV10": 0.85, "optB88-vdW": 0.79, "RPBE": 0.76}}, {"step": "H2* → H2(g)", "times": "3", "rev-vdW-DF2": [0.26, 0.26, 11.8, 12.2, 12.4], "r²SCAN+rVV10": [0.35, 0.35, 10.9, 11.4, 11.7], "optB88-vdW": [0.2, 0.2, 12.5, 12.7, 12.9], "RPBE": [0.0, 0.0, 13.0, 13.1, 13.1], "log10_prefactor": 14.4}, {"step": "Ni* → Ni(s)", "reaction_energy_eV": {"rev-vdW-DF2": -1.17, "r²SCAN+rVV10": -1.26, "optB88-vdW": -1.11, "RPBE": -1.05}}]}, {"dose": "H2", "sum": "2 CCHCHC* + 6 H2(g) → 4 C2H4(g)", "steps": [{"step": "CCHCHC* → 2 CHC*", "times": "2", "rev-vdW-DF2": [0.29, 1.38, -0.5, 2.0, 3.8], "r²SCAN+rVV10": [0.21, 1.32, 0.2, 2.5, 4.2], "optB88-vdW": [0.34, 1.45, -1.2, 1.4, 3.3], "RPBE": [0.37, 1.49, -1.6, 1.1, 3.0], "bonds_at_the_saddle": "C–C 1.98 Å", "log10_prefactor": 14.2}, {"step": "H2(g) → H2*", "times": "6", "rev-vdW-DF2": [-0.26, 0.0, 5.8, 5.7, 5.7], "r²SCAN+rVV10": [-0.35, 0.0, 5.8, 5.7, 5.7], "optB88-vdW": [-0.2, 0.0, 5.8, 5.7, 5.7], "RPBE": [0.0, 0.0, 4.2, 4.4, 4.5]}, {"step": "H2* → 2 H*, with no saddle by assumption", "times": "6", "note": "Many starts of H2* fell apart as they relaxed on the learned potential PET-MAD, so the simulation lets it split and rejoin with no saddle, beside any path that has one. DFT didn't test that.", "reaction_energy_eV": {"rev-vdW-DF2": -0.82, "r²SCAN+rVV10": -0.85, "optB88-vdW": -0.79, "RPBE": -0.76}}, {"step": "CHC* + H* → C2H2*", "times": "4", "rev-vdW-DF2": [-0.31, 0.82, 5.1, 6.6, 7.7], "r²SCAN+rVV10": [-0.29, 0.84, 4.9, 6.5, 7.6], "optB88-vdW": [-0.34, 0.83, 4.9, 6.5, 7.6], "RPBE": [-0.39, 0.85, 4.8, 6.3, 7.5], "bonds_at_the_saddle": "C–H 1.77 Å", "log10_prefactor": 13.8}, {"step": "C2H2* + H* → CH2CH*", "times": "4", "rev-vdW-DF2": [0.68, 0.93, 3.0, 4.7, 6.0], "r²SCAN+rVV10": [0.66, 0.91, 3.1, 4.8, 6.0], "optB88-vdW": [0.59, 0.93, 3.0, 4.7, 6.0], "RPBE": [0.53, 0.88, 3.4, 5.1, 6.3], "bonds_at_the_saddle": "C–H 1.27 Å", "log10_prefactor": 12.9}, {"step": "CH2CH* + H* → C2H4*", "times": "4", "rev-vdW-DF2": [-0.02, 0.58, 7.2, 8.3, 9.1], "r²SCAN+rVV10": [-0.04, 0.58, 7.2, 8.4, 9.1], "optB88-vdW": [-0.08, 0.58, 7.1, 8.3, 9.1], "RPBE": [-0.13, 0.57, 7.3, 8.4, 9.2], "bonds_at_the_saddle": "C–H 1.75 Å", "log10_prefactor": 13.4}, {"step": "C2H4* → C2H4(g)", "times": "4", "rev-vdW-DF2": [1.1, 1.1, 5.0, 7.0, 8.3], "r²SCAN+rVV10": [1.29, 1.29, 3.0, 5.3, 6.9], "optB88-vdW": [1.01, 1.01, 5.9, 7.8, 9.0], "RPBE": [0.24, 0.24, 13.0, 13.1, 13.1], "log10_prefactor": 16.7}]}]}, "competing_reactions": {"fastest_steps_of_each_reactant_and_ligand": {"Ni(CH2CHCH2)(Cp)*": [{"step": "Ni(CH2CHCH2)(Cp)* → Ni(cyclo[CCHCHCHCH])(CH2CHCH2)* + H*", "values": "as above"}, {"step": "Ni(CH2CHCH2)(Cp)* → Ni(CH2CHCH2)* + (Cp)*", "rev-vdW-DF2": [-1.5, 8.1, 8.8, 9.3], "r²SCAN+rVV10": [-1.48, 0.52, 7.5, 8.3, 8.9], "optB88-vdW": [-1.55, 0.48, 8.0, 8.7, 9.2], "RPBE": [-1.3, 0.77, 4.9, 6.1, 7.0], "bonds_at_the_saddle": "Ni–C 1.99 Å", "log10_prefactor": 12.9}, {"step": "Ni(CH2CHCH2)(Cp)* → Ni(CH2CHCH)(Cp)* + H*", "rev-vdW-DF2": [-1.61, 0.55, 7.8, 8.6, 9.2], "r²SCAN+rVV10": [-1.85, 0.51, 8.2, 8.9, 9.5], "optB88-vdW": [-1.55, 0.55, 7.8, 8.6, 9.2], "RPBE": [-1.2, 0.4, 9.4, 9.9, 10.3], "bonds_at_the_saddle": "C–H 1.50 Å", "log10_prefactor": 13.4}, {"step": "Ni(CH2CHCH2)(Cp)* → Ni(CH2CHCH2)Cp(g)", "rev-vdW-DF2": [1.08, 1.08, 5.5, 7.4, 8.8], "r²SCAN+rVV10": [1.18, 1.18, 4.4, 6.5, 8.0], "optB88-vdW": [1.03, 1.03, 6.1, 7.9, 9.1], "RPBE": [-0.55, 0.0, 13.0, 13.1, 13.1], "log10_prefactor": 16.9}], "H2*": [{"step": "H2* → 2 H*", "rev-vdW-DF2": [-0.82, 0.07, 13.0, 13.1, 13.1], "r²SCAN+rVV10": [-0.85, 0.07, 13.0, 13.1, 13.1], "optB88-vdW": [-0.79, 0.1, 12.8, 12.9, 12.9], "RPBE": [-0.76, 0.09, 12.9, 13.0, 13.0], "bonds_at_the_saddle": "H–H 1.13 Å", "log10_prefactor": 13.7}, {"step": "H2* → H2(g)", "values": "as above"}], "CH2CHCH2*": [{"step": "CH2CHCH2* → CH2CHCH* + H*", "values": "as above"}], "(Cp)*": [{"step": "(Cp)* → CHCHCHCHCH*", "rev-vdW-DF2": [0.52, 0.9, 3.6, 5.2, 6.3], "r²SCAN+rVV10": [0.49, 0.91, 3.6, 5.1, 6.3], "optB88-vdW": [0.61, 0.97, 2.9, 4.6, 5.8], "RPBE": [0.7, 1.02, 2.4, 4.2, 5.4], "bonds_at_the_saddle": "C–C 2.04 Å", "log10_prefactor": 13.2}, {"step": "(Cp)* → cyclo[CCHCHCHCH]* + H*", "rev-vdW-DF2": [0.67, 1.19, 2.2, 4.2, 5.6], "r²SCAN+rVV10": [0.68, 1.25, 1.6, 3.7, 5.1], "optB88-vdW": [0.72, 1.24, 1.6, 3.7, 5.2], "RPBE": [0.74, 1.28, 1.2, 3.4, 4.9], "bonds_at_the_saddle": "C–H 1.89 Å", "log10_prefactor": 14.7}]}, "the_precursor_alone": {"about": "One dose and purge of the precursor on the clean face at 400 °C, in rev-vdW-DF2's simulation.", "gases_given_off_less_taken_up_per_nm2": {"H2(g)": 6.8, "Ni(CH2CHCH2)Cp(g)": -2.2, "C2H2(g)": 0.0097}, "left_on_each_nm2": {"CCHCHC*": 2.3, "CCHCCHC*": 0.99, "CHCCHC*": 0.78}, "one_of_its_routes": "Ni(CH2CHCH2)Cp(g) → Ni(s) + 2 CCHCHC* + 3 H2(g)", "steps": [{"step": "Ni(CH2CHCH2)Cp(g) → Ni(CH2CHCH2)(Cp)*", "values": "as above"}, {"step": "Ni(CH2CHCH2)(Cp)* → Ni(cyclo[CCHCHCHCH])(CH2CHCH2)* + H*", "values": "as above"}, {"step": "Ni(cyclo[CCHCHCHCH])(CH2CHCH2)* → Ni(CH2CHCH2)* + cyclo[CCHCHCHCH]*", "values": "as above"}, {"step": "cyclo[CCHCHCHCH]* → CHCHCHCHC*", "values": "as above"}, {"step": "CHCHCHCHC* → CHCCHCHC* + H*", "values": "as above"}, {"step": "CHCCHCHC* → CCHCHC* + CH*", "values": "as above"}, {"step": "Ni(CH2CHCH2)* → Ni* + CH2CHCH2*", "values": "as above"}, {"step": "CH2CHCH2* → CH2CHCH* + H*", "values": "as above"}, {"step": "CH2CHCH* → CHCHCH* + H*", "values": "as above"}, {"step": "CHCHCH* → C2H2* + CH*", "values": "as above"}, {"step": "2 CH* → C2H2*", "values": "as above"}, {"step": "C2H2* → CHC* + H*", "times": "2", "values": "as above"}, {"step": "2 CHC* → CCHCHC*", "values": "as above"}, {"step": "2 H* → H2*, with no saddle by assumption", "times": "3", "values": "as above"}, {"step": "H2* → H2(g)", "times": "3", "values": "as above"}, {"step": "Ni* → Ni(s)", "values": "as above"}]}, "by_thermodynamics": {"about": "Each reactant's most favourable overall reaction by itself or with the film, whatever its rate, among the calculated solids and this network's gases, by rev-vdW-DF2's free energy at 300 °C.", "Ni(CH2CHCH2)Cp": {"reaction": "Ni(CH2CHCH2)Cp(g) → Ni(s) + 11/2 C(s) + 5/2 CH4(g)", "electronic energy, and free energy at 200, 300 and 400 °C with each gas at 1 bar, in eV": {"rev-vdW-DF2": [-4.39, -5.11, -5.25, -5.38], "r²SCAN+rVV10": [-4.53, -5.25, -5.39, -5.52], "optB88-vdW": [-4.5, -5.22, -5.36, -5.49], "RPBE": [-3.59, -4.31, -4.45, -4.57]}, "agreement": "The functionals agree on the sign at 300 °C, where they differ by up to 0.94 eV, or 18% of its mean size."}, "H2": "none"}, "decomposition_in_the_gas": {"method": "Single points in Gaussian bases in our DFT code, on PBE0-D3(BJ) structures, for the single steps that a search with the learned potential OrbMol-v2 found likeliest. Saddles have transition-state theory's rates, and bonds that break without one a ceiling, from rejoining at every collision. The rates are for 10 Pa of the vapour in 100 Pa of N2, and are forward ones alone, so less is lost where the products rejoin. Surfaces, chains and routes of several steps aren't counted, and can be far faster. Against 5 measured rates of silanes' and aluminium alkyls' eliminations at high pressure, the rates were off by a mean factor of 18.1 in ωB97M-V, 19.8 in PBE0-D3(BJ) and 86.0 in r²SCAN-D4. As free-energy barriers, in ωB97M-V, 8 differences between them of over 0.2 eV (0.68 on average) were 29% off, and 100% had the right sign. So ωB97M-V missed our pass mark (tenfold, with differences under 50% off and 85% right in sign). No transition metal's rate was checked, nor the slowing at low pressure. These rates aren't in the simulation.", "Ni(CH2CHCH2)Cp": {"fastest_at_400_°C": "Ni(CH2CHCH2)Cp → NiHCp + CH2CCH2", "doubts": ["Some of these results are doubtful; see the notes after them."], "log10 of a ceiling on the calculated channels' forward rate per second at 200, 300 and 400 °C": {"ωB97M-V": [-7.3, -2.6, 0.7], "PBE0-D3(BJ)": [-8.6, -3.6, -0.2], "r²SCAN-D4": [-12.4, -6.8, -2.9], "ωB97M(2)": [-23.1, -15.6, -10.4], "CCSD(T)": [-15.0, -8.9, -4.7]}, "notes_on_the_results": {"doubts": ["The fastest channel, Ni(CH2CHCH2)Cp → NiHCp + CH2CCH2, needs a change of spin, so its real rate may be lower by many powers of ten.", "ωB97M-V's energy of Ni(CH2CHCH2)Cp → NiHCp + CH2CCH2 is 70 kJ/mol below CCSD(T)'s 337 (both electronic), so the main value is unsure.", "The energy of Ni(CH2CHCH2)Cp → NiHCp + CH2CCH2 by ωB97M(2) lies 97 kJ/mol outside the other functionals' 267 to 313 (all electronic). Either side may be wrong."]}}, "H2": {"fastest_at_400_°C": "H2 → 2 H", "log10 of a ceiling on the calculated channels' forward rate per second at 200, 300 and 400 °C": {"ωB97M-V": [-39.8, -31.6, -25.8], "PBE0-D3(BJ)": [-38.0, -30.1, -24.5], "r²SCAN-D4": [-39.4, -31.3, -25.6], "ωB97M(2)": [-39.8, -31.6, -25.8], "CCSD(T)": [-40.2, -31.9, -26.1]}}}}, "simulated_growth": {"about": "Simulated every 25 °C. Growth is the metal's atoms a nm² in the last cycle, and counts from 0.15. It's unlimited, as in chemical vapour deposition, if it's over 30 or if a dose of the precursor by itself still deposits over a quarter as much after 200 to 1,900 s of it, on the shared steps, which lack any traps or routes that this cycle's add. That deposit may then still be changing, by tenfold or more. What one reactant deposits otherwise is named at about that share, and etching is a net loss of the metal. Such rates assume an endless supply of gas. Self-limited growth needn't be saturated, since the cycle may clear the residues that stop a reactant by itself. A window is where growth is self-limited, the metal's share of the deposit is within 9 at.% of the film's, the precursor doesn't go on depositing with its residues, and no foreign solid is named. One is named only if it's favoured at the end of every dose (in unlimited growth, of the precursor's), among the elements and the incomplete set of compounds, nearly all binary, that were calculated. The face also has to hold over one atom a nm² of each of its foreign elements, even if only in whole ligands, so a solid may be favoured within a window too. Of several, the one that gains most for each of its atoms is named, though another may be more stable. All four functionals put every checked deposition from a halide, a carbonyl or RuO4 too far uphill, by about half of its enthalpy's mean size, so a lack of growth, or etching, may be false even where they agree.", "doubt": "The precursor's carbon has no sink in the model's main runs, so any that stays shuts the face, and limits the growth by assumption. A lack of deposition by the precursor alone, or a window's upper end, is therefore no sign that it's stable. In the other limit, if its carbon can also become graphite with no barrier, which may be too easy, the precursor alone first goes on depositing at 300 °C in rev-vdW-DF2. Only bare C atoms and chains become graphite, so any other fragments can jam the face, and delay that by over 100 K.", "rev-vdW-DF2": {"°C": [100, 150, 200, 250, 300, 350, 400], "Ni in a cycle": [0.083, 0.073, 0.23, 1.8, 2.1, 2.2, 2.2], "Ni from the precursor alone, with no sink for its carbon": [0, 0, 0, 0, 0, 0, 0], "Ni from the precursor alone, if its residues can form solids, and its carbon graphite, with no barrier": [0, 0, 0, 0, 3.8, 17, 400], "C left in broken ligands by its first dose": [12, 14, 16, 17, 17, 17, 17], "at_175_°C_where_the_cycles_give_no_growth": {"left_on_each_nm2": {"CCHCHC*": 1.8, "CCHCCHC*": 1.0, "CHCCHC*": 0.68, "CHCCHCHC*": 0.11}, "most_limiting_step": "CpH* → CpH(g), in the dose and purge of H2. Its barrier on the bare face is 1.73 eV. Made ten times faster both ways, it raises the growth a few cycles later from 0.12 to 0.32, the most of 29 tried that pile up no residue. Over the last 20 of 200 more cycles the mean growth is 0.33 with that haste, and 0.12 without."}}, "r²SCAN+rVV10": {"°C": [100, 150, 200, 250, 300, 350, 400], "Ni in a cycle": [0.017, 0.36, 0.55, 2.1, 2.2, 2.2, 2.2], "Ni from the precursor alone, with no sink for its carbon": [0, 0, 0.013, 0, 0, 0, 0], "Ni from the precursor alone, if its residues can form solids, and its carbon graphite, with no barrier": [0, 0, 0.021, 2.8, 9.4, 28, 540], "C left in broken ligands by its first dose": [11, 12, 13, 17, 18, 18, 18], "at_125_°C_where_the_cycles_give_no_growth": {"left_on_each_nm2": {"Ni(cyclo[CCHCHCHCH])(CH2CHCH2)*": 1.4, "H*": 0.85, "CHCHCCHC*": 0.3, "CCHCCHC*": 0.21}, "most_limiting_step": "Ni(cyclo[CCHCHCHCH])(CH2CHCH2)* → Ni(CH2CHCH2)* + cyclo[CCHCHCHCH]*, in the dose and purge of H2. Its barrier on the bare face is 1.04 eV. Made ten times faster both ways, it raises the growth a few cycles later from 0.12 to 0.31, the most of 29 tried that pile up no residue. Over the last 20 of 200 more cycles the mean growth is 0.3 with that haste, and 0.12 without."}}, "optB88-vdW": {"°C": [100, 150, 200, 250, 300, 350, 400], "Ni in a cycle": [0.054, 0.36, 0.4, 0.98, 2.1, 2.2, 2.2], "Ni from the precursor alone, with no sink for its carbon": [0, 0.0061, 0, 0, 0, 0, 0], "Ni from the precursor alone, if its residues can form solids, and its carbon graphite, with no barrier": [0, 0.0061, 0, 0, 2.7, 14, 260], "C left in broken ligands by its first dose": [12, 13, 16, 16, 17, 17, 17], "at_125_°C_where_the_cycles_give_no_growth": {"left_on_each_nm2": {"CCHCHC*": 1.6, "CCHCCHC*": 1.2, "CHCCHC*": 0.7, "CHCCHCHC*": 0.1}, "most_limiting_step": "CpH* → CpH(g), in the dose and purge of H2. Its barrier on the bare face is 1.64 eV. Made ten times faster both ways, it raises the growth a few cycles later from 0.12 to 0.28, the most of 22 tried that pile up no residue. Over the last 20 of 200 more cycles the mean growth is 0.34 with that haste, and 0.12 without."}}, "RPBE": {"outcomes": {"50 to 650 °C": "no growth of Ni"}, "°C": [100, 150, 200, 250, 300, 350, 400], "Ni in a cycle": [0, 0, 0, 0, 0, 0, 0], "Ni from the precursor alone, with no sink for its carbon": [0, 0, 0, 0, 0, 0, 0], "Ni from the precursor alone, if its residues can form solids, and its carbon graphite, with no barrier": [0, 0, 0, 0, 0, 0, 0], "C left in broken ligands by its first dose": [0, 0, 0, 0, 0, 0, 0], "at_400_°C_where_the_cycles_give_no_growth": {"left_on_each_nm2": {}, "most_limiting_step": "Ni(CH2CHCH2)(Cp)* → Ni(cyclo[CCHCHCHCH])(CH2CHCH2)* + H*, in the dose and purge of Ni(CH2CHCH2)Cp. Its barrier on the bare face is 0.42 eV. Made ten times faster both ways, it raises the growth a few cycles later from 1e-05 to 7.1e-05, the most of 36 tried that pile up no residue. Over the last 20 of 200 more cycles the mean growth is 7.1e-05 with that haste, and 1e-05 without."}}, "rev-vdW-DF2, if every adsorbate crowds every other": {"50 °C": "no growth of Ni, with solid C favoured", "75 to 250 °C": "self-limited growth, with solid C favoured", "275 to 600 °C": "self-limited growth", "625 to 650 °C": "unlimited growth, with solid C favoured"}}, "one_simulated_cycle": {"about": "Cycle 3 of rev-vdW-DF2's simulation at 350 °C, on each nm². Only the largest amounts are given.", "doses": [{"dose": "Ni(CH2CHCH2)Cp", "gases_given_off_less_taken_up": {"H2(g)": 6.7, "Ni(CH2CHCH2)Cp(g)": -2.2}, "left_after_its_purge": {"CCHCHC*": 2.9, "CHCCHC*": 0.76, "CCHCCHC*": 0.56}}, {"dose": "H2", "gases_given_off_less_taken_up": {"H2(g)": -17, "C2H4(g)": 5.2, "CH4(g)": 4.7, "CpH(g)": 0.46, "CH3CHCH2(g)": 0.013}, "left_after_its_purge": {}}]}, "simulated_window_up_to_400_°C": {"rev-vdW-DF2": "275 to 400 °C", "r²SCAN+rVV10": "150 and 250 to 400 °C", "optB88-vdW": "275 to 400 °C", "RPBE": "none", "agreement": "The functionals disagree on whether there is one.", "rev-vdW-DF2, if every adsorbate crowds every other": "275 to 400 °C", "what the precursor's own deposition leaves of each window if its carbon can also become graphite with no barrier": {"rev-vdW-DF2": "275 °C", "r²SCAN+rVV10": "150 and 275 °C", "optB88-vdW": "275 °C"}, "caveat": "Within rev-vdW-DF2's window, a long dose of the precursor by itself favours solid C. It might go on decomposing on that solid, which the model can't show, so a real window may end far lower.", "solids_within_a_cycle": "At 350 °C rev-vdW-DF2 favours solid C after Ni(CH2CHCH2)Cp, by 1.00 eV an atom. The model keeps such atoms on top, for another dose to remove, so a real film may be less pure, or that solid.", "self-limited growth, without the window's other conditions": {"rev-vdW-DF2": "200 to 400 °C", "r²SCAN+rVV10": "150 to 400 °C", "optB88-vdW": "150 to 400 °C", "RPBE": "none"}}}